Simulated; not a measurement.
{"formula": "NiS6F2", "space_group": "C2/m", "property": "altermagnetism and spin splitting", "method": {"name": "r²SCAN+rVV10", "program": "dft", "known_error": "Its classing of a given order agreed with a second analysis for all 137 antiferromagnets in our tests, so it is as sure as the calculated order and structure."}, "notes": ["The remaining notes are on the crystal's structure and ground state.", "Without a U, the gap in r²SCAN+rVV10 of a compound with moments on an open d shell can be several times too narrow.", "r²SCAN+rVV10 can choose the wrong magnetic order, or give one to a crystal that really has none."], "values": {"is_altermagnet": false, "largest_spin_moment_within_a_sphere_μB": 1.63}, "structure": {"cell": {"a": 8.356, "b": 10.704, "c": 3.475, "beta": 92.2}, "sites": [["Ni", "2a", 0, 0, 0], ["S", "4i", 0.2809, 0, 0.1286], ["S", "8j", 0.1111, 0.3466, 0.1308], ["F", "4h", 0, 0.1131, 0.5]], "relaxed_in": "r²SCAN+rVV10", "starting_structure": "a calculated one from the Alexandria database"}, "ground_state": {"method": "r²SCAN+rVV10", "program": "dft", "energy_above_hull_meV_per_atom": 212, "magnetic_order": "antiferromagnetic"}, "notes_on_the_results": {"notes": ["In the calculated order, spins are opposed in all of the Ni–Ni pairs at 3.47 Å. The real crystal's pattern can be another.", "It isn't an altermagnet, since a translation takes one spin's atoms to the other's, which makes the two spins' bands the same at every k-point. None of the orders that were searched is one."]}}